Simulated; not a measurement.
{"material": "amorphous Ga₄₆Sn₃₉Mg₁₅ oxide", "family": "amorphous oxide semiconductors", "design": {"base": "Ga", "second": "Mg", "second_percent": 15, "third": "Sn", "third_percent": 39, "fourth": null, "fourth_percent": 0}, "nominal_atomic_percent": {"Ga": 17.56, "Mg": 5.73, "O": 61.83, "Sn": 14.89}, "method": "One cell of this glass, which learned potentials quenched from the melt and DFT then relaxed. One cell's values scatter about the glass's. Springs kept the hot anions from pairing. So fast a quench leaves more disorder than a real glass has, and the composition may really crystallise or unmix. VASP then calculated the cells in r²SCAN+rVV10 at one k-point, without spin. A cell counts as relaxed if no force is over 0.15 eV/Å. A learned potential proposes how the ions follow a strain or a field, and directions in which it slides are pinned. That can leave one cell's modulus a fifth too high. The moduli are Voigt's averages, an upper bound. Neighbours are counted within 1.32 times the cation's usual distance to its three nearest anions, and their means are over the cations. The mean bond length averages each kind of bond's median. The formation energy is from the elements' crystals and molecules, whose runs had their own cutoff and k-meshes, with no correction. The electrons' responses are plain r²SCAN's. The spectrum is of independent electrons on a finer mesh, with the empty bands raised by HSE06's shift. Tauc's line is fitted where α is 30,000 to 200,000 per cm, and no gap is given where it ends well below the cells' lowest transitions. The index is at 633 nm, from ε∞ in a finite field, with that spectrum's dispersion.", "check_against_measurements": {"summary": "Against measurements on dense films and bulk glasses of oxides and oxynitrides, this method's mean error, and its root-mean-square error in a change, were: density 1% low and 5% (45 cases); Young's modulus 18% low and 21% (29 cases); index 1% high and 3% (34 cases); dielectric constant κ 3% low and 37% (76 cases); Tauc gap 13% low and 23% (31 cases, and 1 with no value). Over amorphous materials of all sorts, they were 1% high and 2% for 50 bond lengths, and 1% high and 13% for 53 coordination numbers. No formation energy or thermal conductivity was compared.", "properties": {"density": {"bar": "met", "least_change_taken_as_resolved": "12%"}, "Young's modulus": {"bar": "missed, with an error in a change of 21% (23% among films), against a bar of 11% and 64% for predicting no change", "least_change_taken_as_resolved": "26%"}, "refractive index": {"bar": "missed, with an error in a change of 4.1% among films, against a bar of 3.5% and 19% for predicting no change", "least_change_taken_as_resolved": "7%"}, "dielectric constant κ": {"bar": "missed, with an error in a change of 37% (45% among films), against a bar of 15% and 90% for predicting no change", "least_change_taken_as_resolved": "57%"}, "mean bond length": {"bar": "missed, with an error in a change of 2.7% among films, against a bar of 2% and 22% for predicting no change", "least_change_taken_as_resolved": "4%"}, "mean coordination number": {"bar": "missed, with an error in a change of 13% (15% among films), against a bar of 10% and 69% for predicting no change", "least_change_taken_as_resolved": "17%"}}}, "atoms_in_the_cell": {"Ga": 18, "Mg": 6, "O": 63, "Sn": 15}, "density_g_per_cm3": 5.567, "youngs_modulus_gpa": 126.032, "mean_coordination": 5.205, "mean_bond_length_angstrom": 1.988, "formation_energy_ev_per_atom": -1.997, "static_dielectric_constant": 11.502, "refractive_index": 1.949, "bulk_modulus_gpa": 102.797, "shear_modulus_gpa": 48.636, "electronic_dielectric_constant": 3.65, "hse06_gap_between_levels_at_gamma_ev": 2.704, "failures": [], "structure_from_the_learned_potential": {"cubic_cell_side_angstrom": 10.787, "positions_angstrom": {"Ga": [[3.955, 10.493, 8.751], [7.11, 0.602, 9.216], [1.062, 1.406, 10.757], [1.118, 9.08, 10.273], [6.199, 9.764, 6.296], [10.492, 7.244, 5.183], [3.419, 10.408, 5.693], [2.521, 6.397, 9.116], [2.688, 5.772, 4.117], [8.999, 5.147, 2.016], [7.482, 3.137, 4.299], [8.566, 8.49, 10.074], [10.512, 7.786, 1.887], [6.695, 6.922, 1.302], [4.84, 0.297, 0.908], [4.73, 8.71, 3.413], [8.398, 0.465, 4.491], [5.391, 1.137, 3.698]], "Mg": [[4.37, 7.054, 6.765], [10.413, 2.238, 2.372], [1.746, 1.995, 7.702], [0.605, 10.421, 4.953], [9.459, 2.513, 10.046], [5.78, 6.132, 9.569]], "O": [[5.058, 10.059, 4.592], [3.333, 4.0, 3.887], [4.682, 2.134, 0.386], [10.088, 1.122, 0.741], [8.706, 10.133, 2.857], [8.89, 8.271, 8.197], [7.27, 7.263, 10.334], [2.395, 9.735, 4.27], [5.461, 4.272, 10.106], [4.176, 6.382, 8.554], [7.298, 10.289, 7.694], [9.925, 3.766, 0.981], [6.234, 0.338, 2.112], [6.81, 1.366, 4.908], [7.541, 2.125, 0.207], [0.225, 9.832, 8.672], [9.776, 0.451, 5.765], [6.977, 5.507, 7.897], [1.172, 6.804, 7.929], [1.81, 10.588, 0.414], [9.778, 5.765, 6.658], [3.191, 8.523, 6.359], [10.262, 8.33, 3.654], [4.703, 10.644, 7.076], [0.015, 8.787, 6.134], [7.719, 9.598, 5.185], [1.515, 8.379, 1.946], [3.644, 7.22, 3.386], [0.957, 0.817, 3.221], [4.96, 6.716, 0.64], [3.57, 3.291, 7.506], [7.914, 10.171, 10.556], [1.427, 4.886, 9.713], [8.85, 1.201, 8.653], [6.361, 2.257, 8.363], [2.531, 5.408, 1.886], [6.125, 7.894, 6.599], [0.775, 3.637, 6.749], [2.007, 7.365, 10.572], [9.158, 4.063, 8.792], [8.544, 7.027, 5.097], [3.725, 5.616, 5.686], [3.84, 1.739, 4.9], [1.663, 2.681, 1.314], [3.116, 1.324, 9.105], [4.025, 9.319, 1.7], [3.664, 0.942, 2.464], [0.614, 3.286, 3.741], [10.224, 8.49, 0.173], [8.828, 4.516, 3.763], [10.686, 5.972, 1.805], [8.523, 7.168, 2.023], [8.646, 1.857, 3.136], [6.29, 3.864, 5.764], [0.587, 2.324, 9.316], [8.753, 3.143, 5.891], [5.98, 2.982, 3.009], [2.708, 9.188, 9.027], [6.311, 7.943, 2.901], [7.209, 5.05, 1.43], [1.819, 0.184, 6.603], [0.866, 5.886, 4.705], [5.372, 10.657, 9.934]], "Sn": [[9.342, 10.357, 7.54], [1.017, 4.589, 0.903], [1.553, 8.88, 7.381], [0.097, 4.907, 8.142], [3.214, 7.241, 1.381], [4.303, 3.694, 5.693], [4.545, 2.742, 9.184], [10.372, 4.214, 5.159], [7.89, 7.005, 6.984], [8.204, 0.584, 1.395], [2.394, 2.351, 3.323], [7.614, 3.615, 7.473], [6.155, 3.384, 1.033], [2.198, 10.196, 2.382], [8.143, 8.364, 3.646]]}}, "structure_relaxed_by_dft": {"cubic_cell_side_angstrom": 10.771, "positions_angstrom": {"Ga": [[3.94, 10.481, 8.744], [7.093, 0.628, 9.206], [1.098, 1.408, 10.708], [1.106, 9.068, 10.254], [6.191, 9.76, 6.293], [10.463, 7.216, 5.201], [3.422, 10.45, 5.686], [2.538, 6.395, 9.104], [2.669, 5.735, 4.086], [8.986, 5.136, 2.005], [7.471, 3.137, 4.298], [8.551, 8.482, 10.04], [10.49, 7.776, 1.89], [6.677, 6.909, 1.309], [4.834, 0.273, 0.912], [4.713, 8.694, 3.434], [8.4, 0.466, 4.472], [5.389, 1.128, 3.688]], "Mg": [[4.356, 7.048, 6.733], [10.412, 2.228, 2.356], [1.731, 1.998, 7.68], [0.603, 10.393, 4.935], [9.456, 2.524, 10.035], [5.778, 6.123, 9.551]], "O": [[5.067, 10.057, 4.595], [3.352, 3.971, 3.864], [4.667, 2.117, 0.393], [10.089, 1.115, 0.723], [8.706, 10.105, 2.839], [8.885, 8.252, 8.175], [7.251, 7.256, 10.318], [2.409, 9.723, 4.263], [5.416, 4.275, 10.109], [4.189, 6.371, 8.517], [7.296, 10.279, 7.694], [9.916, 3.748, 0.975], [6.245, 0.332, 2.103], [6.807, 1.36, 4.909], [7.53, 2.122, 0.196], [0.214, 9.846, 8.661], [9.777, 0.466, 5.745], [6.968, 5.481, 7.895], [1.173, 6.796, 7.919], [1.818, 10.565, 0.415], [9.782, 5.76, 6.64], [3.202, 8.541, 6.362], [10.249, 8.311, 3.667], [4.706, 10.672, 7.081], [0.009, 8.781, 6.128], [7.727, 9.583, 5.189], [1.51, 8.365, 1.955], [3.634, 7.201, 3.395], [0.946, 0.802, 3.21], [4.94, 6.699, 0.636], [3.542, 3.271, 7.494], [7.918, 10.177, 10.515], [1.464, 4.867, 9.698], [8.817, 1.276, 8.591], [6.318, 2.261, 8.366], [2.521, 5.401, 1.906], [6.111, 7.885, 6.59], [0.781, 3.628, 6.732], [1.998, 7.346, 10.567], [9.161, 4.086, 8.791], [8.503, 6.996, 5.09], [3.698, 5.597, 5.679], [3.809, 1.713, 4.918], [1.678, 2.672, 1.314], [3.07, 1.323, 9.121], [4.024, 9.303, 1.703], [3.669, 0.938, 2.473], [0.622, 3.272, 3.735], [10.202, 8.486, 0.172], [8.816, 4.508, 3.758], [10.676, 5.961, 1.78], [8.513, 7.152, 2.023], [8.643, 1.859, 3.118], [6.278, 3.848, 5.769], [0.578, 2.349, 9.286], [8.748, 3.133, 5.888], [5.965, 2.972, 3.009], [2.693, 9.17, 9.023], [6.298, 7.93, 2.911], [7.192, 5.034, 1.422], [1.803, 0.191, 6.599], [0.853, 5.863, 4.675], [5.363, 10.628, 9.924]], "Sn": [[9.33, 10.375, 7.523], [1.024, 4.575, 0.896], [1.549, 8.882, 7.366], [0.119, 4.899, 8.131], [3.205, 7.232, 1.39], [4.294, 3.684, 5.691], [4.504, 2.748, 9.184], [10.357, 4.204, 5.149], [7.869, 6.988, 6.982], [8.21, 0.58, 1.385], [2.393, 2.332, 3.32], [7.616, 3.581, 7.483], [6.141, 3.37, 1.031], [2.194, 10.178, 2.378], [8.131, 8.349, 3.65]]}}, "run_times": ["melt and quench on the learned potential PET-MAD-S 1.6 (with VASP's single points, to correct its pressure), 6 runs (97 to 102 atoms): 2,419 to 3,836 s each on 16 vCPUs (AMD EPYC, Intel Xeon).", "r²SCAN+rVV10 relaxation in VASP, 6 runs (97 to 102 atoms): 813 to 3,408 s each on 16 vCPUs (AMD EPYC, Intel Xeon).", "r²SCAN response to a field in VASP, 4 runs (100 to 102 atoms): 2,141 to 2,983 s each on 16 vCPUs (AMD EPYC).", "r²SCAN+rVV10 force constants in VASP, 4 runs (100 to 102 atoms): 1,217 to 1,606 s each on 16 vCPUs (AMD EPYC, Intel Xeon).", "r²SCAN+rVV10 elastic constants in VASP, 6 runs (97 to 102 atoms): 2,007 to 3,333 s each on 16 vCPUs (AMD EPYC, Intel Xeon).", "HSE06 levels in VASP, 4 runs (100 to 102 atoms): 287 to 467 s each on 16 vCPUs (AMD EPYC, Intel Xeon).", "r²SCAN optical spectrum in VASP, 4 runs (100 to 102 atoms): 1,392 to 2,362 s each on 16 vCPUs (AMD EPYC)."]}